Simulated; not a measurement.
{"formula": "LiB13C2", "space_group": "Imma", "property": "refractive index and optical absorption", "method": {"name": "r²SCAN by independent particles, moved to HSE06's gap, without excitons, local fields, phonons or spin–orbit coupling", "program": "dft", "known_error": "In our tests on 54 crystals with direct gaps over 1.2 eV, it missed the refractive index measured below the gap by 3% on average, while Abbe numbers were about a quarter too high, and absorption near the edge was often only half the measured."}, "notes": ["The onsets share the error of HSE06's gap. In our tests on 150 semiconductors to which it gave 1 to 4 eV, HSE06 missed the measured gap by 0.3 eV on average, and was up to about 1 eV too narrow in ionic ones.", "Coordinates of k are in the reciprocal axes of the conventional cell.", "The remaining notes are on the crystal's structure and ground state.", "The gap in r²SCAN is typically 20 to 30% too narrow, by our tests."], "values": {"refractive_index_at_long_wavelengths": 2.59, "electronic_permittivity": 6.71, "refractive_index_at_589_nm": 2.69, "refractive_index_at_589_nm_by_polarisation": {"along a": 2.61, "along b": 2.79, "along c": 2.65}, "birefringence_at_long_wavelengths": 0.158, "birefringence_at_589_nm": 0.182, "abbe_number": 23, "onset_of_direct_absorption_at_1_per_μm_eV": 3.87, "onset_above_band_gap_eV": 0.48, "onset_of_direct_absorption_at_10_per_μm_eV": 4.09, "direct_absorption_at_589_nm_per_μm": 0, "efficiency_of_an_ideal_solar_cell_0.5_μm_thick_by_direct_absorption_percent": 0.2}, "structure": {"cell": {"a": 5.664, "b": 10.81, "c": 8.028}, "sites": [["Li", "4e", 0, 0.25, 0.1962], ["B", "4e", 0, 0.25, 0.8641], ["B", "8h", 0, 0.0738, 0.6772], ["B", "8h", 0, 0.1667, 0.4878], ["B", "16j", 0.1604, 0.0689, 0.3408], ["B", "16j", 0.2469, 0.0717, 0.9485], ["C", "8h", 0, 0.1193, 0.8704]], "relaxed_in": "r²SCAN", "starting_structure": "a calculated one from the Materials Project"}, "ground_state": {"method": "r²SCAN", "program": "dft", "energy_above_hull_meV_per_atom": 0, "magnetic_order": "none"}, "notes_on_the_results": {"notes": ["Every transition is moved up by 0.53 eV, which makes the least direct gap 3.71 eV, as in HSE06. The band gap in HSE06 is 3.39 eV, and without phonons nothing is absorbed between the two.", "The transition across r²SCAN's least direct gap, at the zone-boundary point k = (0.5, 0, 0.5), is forbidden or nearly so: its Kane energy 2|p|²/m is under 0.01 eV. The first transition at that point whose mean Kane energy is 1 eV or more lies 1.65 eV higher.", "Some polarisation reaches 1 per μm at 3.81 eV, and at 3.95 eV all of them do, a spread of 0.14 eV. By axis, it is first reached at 3.95 eV along a, 3.87 eV along b and 3.81 eV along c.", "Up to 11 eV, the mean ε₂, smoothed, has a peak of 12 at 7.2 eV."]}, "run_times": {"this_property": ["HSE06 single point with band energies (32 atoms, 45 k-points, bands at 5 k-points): 23 s on 16 vCPUs (AMD EPYC).", "r²SCAN single point with independent-particle optics, 2 runs (32 atoms, 72 k-points): 12 s (1 k-point for the optics, 43 empty bands) and 4.3 min (68 empty bands) on 4 vCPUs (AMD EPYC).", "Together these used 24 vCPU-minutes."]}}